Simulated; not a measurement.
{"formula": "Mg7Ga5", "space_group": "C2/m", "property": "orbital make-up of the electronic states", "method": {"name": "r²SCAN, with Löwdin's projections of the states", "program": "our DFT code", "known_error": "In our tests on 61 crystals, our DFT code and VASP agreed within 0.05 eV on a centre and 1 point on a share nine times in ten, but another choice of orbitals often changes a share by 10 to 60% of itself, and typically moves a centre by 0.1 eV, or by 0.3 for an early metal's d and 0.7 for a metal's p."}, "notes": ["Our DFT code projects the states on free atoms' orbitals, made orthogonal by Löwdin's method, and our own script averages over energy, so counts and shares are approximate.", "A shell's centre is the mean energy of the middle 80% of its filled states, over all its element's atoms, and its marks are the means around their 10% and 90% points. Its count includes its share of the bonds, so a formally empty shell has one too.", "Energies are from the Fermi level, and states are counted down to −17 eV. A shell may have gaps between its marks, so its centre is a mean and needn't be a level. Weight in a distant band can pull a mark far out, and the centre too.", "Densities of states are of both spins, and are converged to about 5%, except beside narrow peaks and in dips. Those at the Fermi level are averaged over about 0.1 eV, so beside a steep edge they take in its tail.", "The rest of the states lies in shells that aren't named, such as most elements' outer s, or in no orbital, as between the atoms. Most metals' empty p shells aren't projected on, so their neighbours' counts and shares take in part of that weight."], "structure": {"cell": {"a": 14.954, "b": 3.157, "c": 12.015, "beta": 123.72}, "sites": [["Mg", "2a", 0, 0, 0], ["Mg", "4i", 0.1235, 0, 0.7514], ["Mg", "4i", 0.1757, 0, 0.5323], ["Mg", "4i", 0.4383, 0, 0.7382], ["Ga", "2d", 0, 0.5, 0.5], ["Ga", "4i", 0.2042, 0, 0.2239], ["Ga", "4i", 0.3354, 0, 0.0119]], "relaxed_in": "r²SCAN", "starting_structure": "a calculated one from the Alexandria database"}, "values": {"filled_shells": {"Ga 4s": {"electrons_per_atom": 1.5, "centre_eV": -5.79, "lower_mark_eV": -9.0, "upper_mark_eV": -1.4}, "Ga 4p": {"electrons_per_atom": 2.8, "centre_eV": -3.1, "lower_mark_eV": -7.1, "upper_mark_eV": -0.6}}, "states_at_the_fermi_level_per_eV_per_atom": 0.36, "mean_states_per_eV_per_atom_in_ranges_from_the_fermi_level": {"−1.5 to 0 eV": 0.35, "−0.3 to 0 eV": 0.34, "0 to 0.3 eV": 0.34, "0 to 1.5 eV": 0.39}, "shares_at_the_fermi_level_percent": {"Ga 4p": 48, "Ga 4s": 13, "the rest": 39}, "states_at_the_fermi_level_per_eV_per_atom_of_its_element": {"Ga 4s": 0.11, "Ga 4p": 0.41}}, "ground_state": {"method": "r²SCAN", "program": "our DFT code", "energy_above_hull_meV_per_atom": 104, "magnetic_order": "none"}, "notes_on_the_results": {"notes": ["Within 1.5 eV of the Fermi level the density of states, per eV and atom and averaged over about 0.1 eV, is highest (0.44) at +0.80 eV. Within 1.5 eV of the Fermi level it is lowest (0.32) at +0.30 eV."]}, "run_times": {"this_property": ["Our DFT code, r²SCAN single point with density of states (12 atoms, 12×12×12 k-mesh, 22×22×22 k-mesh for the density of states): 4.4 min on 16 vCPUs (AMD EPYC)."]}}